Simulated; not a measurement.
{"formula": "Ce2O2S", "space_group": "P-3m1", "property": "electric field gradients and quadrupole couplings", "method": {"name": "r²SCAN", "program": "dft", "known_error": "In our tests on 74 crystals, none a known magnet or with a U, 83 quadrupole couplings lay typically 10% from the measured ones, but small ones can be far off, and in four salts with nearly degenerate d orbitals Fe's Mössbauer splittings were mostly 1.6 to 3 times too large."}, "notes": ["The gradients are for atoms at rest. Vzz is the tensor's principal value of largest size. A coupling is the size of eQVzz/h, for the isotope's tabulated quadrupole moment Q (Stone, IAEA, INDC(NDS)-0833, 2021).", "Spin–orbit coupling is left out, which can move the gradients at and beside Ce. In our tests it moved some heavy elements' by next to nothing, and Bi's in Bi₂Se₃ by over half.", "The gradients are those of the magnetic state, whose order, uneven filling of the orbitals or slight distortion can give a site a gradient or an asymmetry that the structure's symmetry forbids. Where it makes a site's atoms differ, the largest is given. An NQR line leaves out the hyperfine field of that order, which would split it.", "The remaining notes are on the crystal's structure and ground state.", "r²SCAN leaves the 4f electron of trivalent Ce at the Fermi level, which can make an insulator a metal. A partly filled 4f shell has several states in r²SCAN, and a calculation can end in one that is up to 0.1 eV per atom above the lowest.", "Beside the open 4f shell of trivalent Ce, Eu or Yb, the gap in r²SCAN usually opens at the 4f levels, and was 4 to 8 times too narrow in our tests on five oxides.", "r²SCAN can choose the wrong magnetic order, or give one to a crystal that really has none."], "caution": "The crystal's structure or ground state is in some doubt; see the notes after the results.", "structure": {"cell": {"a": 3.989, "c": 6.896}, "sites": [["Ce", "2d", "1/3", "2/3", 0.2811], ["O", "2d", "1/3", "2/3", 0.6284], ["S", "1a", 0, 0, 0]], "relaxed_in": "r²SCAN", "starting_structure": "a calculated one from the Materials Project"}, "values": {"sites": {"Ce": {"Vzz_1e21_V_per_m2": null}, "O": {"Vzz_1e21_V_per_m2": -1.06, "asymmetry": 0.21, "Vzz_axis": "along c (towards a neighbouring Ce)", "isotope": "17O", "quadrupole_coupling_size_MHz": 0.656, "highest_NQR_line_MHz": 0.195}, "S": {"Vzz_1e21_V_per_m2": 1.23, "asymmetry": 0.01, "isotope": "33S", "quadrupole_coupling_size_MHz": 2.07, "highest_NQR_line_MHz": 1.03}}}, "ground_state": {"method": "r²SCAN", "program": "dft", "energy_above_hull_meV_per_atom": 0, "magnetic_order": "ferromagnetic", "kind_of_order_is_decided_in_this_method": false}, "notes_on_the_results": {"notes": ["In 10²¹ V/m², Vzz comes out as +3.58 (asymmetry 0.14) at Ce. That isn't given as a value, since the f shell may be partly filled, and this calculation can't be relied on for which of its orbitals are filled.", "By Löwdin's projections, O's p orbital along the axis of Vzz holds 1.65 electrons, and the two across it 1.63 each on average. These counts move charge from anions to cations, so they compare only between sites with like neighbours, and to about 0.03 electron. In our tests an imbalance of under 0.2 electron followed the gradient poorly.", "The remaining notes are on the crystal's structure and ground state.", "The magnetic order is undecided, since no other order was obtained on this structure.", "The gap depends on the order: in r²SCAN and on the same k-points, another state, with opposed spins and no net moment, has a gap that is 0.20 eV wider.", "A distortion to a lower symmetry shifts atoms by up to 0.01 Å, which is averaged out in the structure that is given."]}, "run_times": {"this_property": ["r²SCAN single point with electric field gradients (10 atoms, 288 k-points, spin-polarised): 4.1 min on 16 vCPUs (AMD EPYC).", "r²SCAN single point (10 atoms, 288 k-points, spin-polarised): 7.7 min on 16 vCPUs (Intel Xeon).", "Together these used 3.1 vCPU-hours."]}}